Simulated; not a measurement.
{"formula": "Sr2Au3Ga4Sb", "space_group": "P-4m2", "property": "electric field gradients and quadrupole couplings", "method": {"name": "r²SCAN", "program": "dft", "known_error": "These runs use's own PAW data, which differ from the ground state's."}, "notes": ["The gradients are for atoms at rest. Vzz is the tensor's principal value of largest size. A coupling is the size of eQVzz/h, for the isotope's tabulated quadrupole moment Q (Stone, IAEA, INDC(NDS)-0833, 2021). A site's number counts its element's sites in the structure's order.", "Spin–orbit coupling is left out, which can move the gradients at and beside Au and Sb. In our tests it moved some heavy elements' by next to nothing, and Bi's in Bi₂Se₃ by over half."], "caution": "Some of these results are doubtful; see the notes after them.", "values": {"sites": {"Sr": {"Vzz_1e21_V_per_m2": 2.6, "asymmetry": 0.8, "isotope": "87Sr", "quadrupole_coupling_size_MHz": 19.2, "highest_NQR_line_MHz": 3.02}, "Au1": {"Vzz_1e21_V_per_m2": -13.9, "asymmetry": 0.0, "Vzz_axis": "along c", "isotope": "197Au", "quadrupole_coupling_size_MHz": 184, "highest_NQR_line_MHz": 91.8}, "Au2": {"Vzz_1e21_V_per_m2": -1.48, "asymmetry": 0.75, "Vzz_axis": "along c (towards a neighbouring Ga)", "isotope": "197Au", "quadrupole_coupling_size_MHz": 19.5, "highest_NQR_line_MHz": 10.7}, "Ga1": {"Vzz_1e21_V_per_m2": -3.79, "asymmetry": 0.0, "isotope": "69Ga", "quadrupole_coupling_size_MHz": 15.7, "highest_NQR_line_MHz": 7.83}, "Ga2": {"Vzz_1e21_V_per_m2": -2.47, "asymmetry": 0.0, "isotope": "69Ga", "quadrupole_coupling_size_MHz": 10.2, "highest_NQR_line_MHz": 5.1}, "Ga3": {"Vzz_1e21_V_per_m2": 4.31, "asymmetry": 0.35, "isotope": "69Ga", "quadrupole_coupling_size_MHz": 17.8, "highest_NQR_line_MHz": 9.1}, "Sb": {"Vzz_1e21_V_per_m2": -23.0, "asymmetry": 0.0, "isotope": "121Sb", "quadrupole_coupling_size_MHz": 302, "highest_NQR_line_MHz": 90.5}}}, "structure": {"cell": {"a": 4.51, "c": 10.972}, "sites": [["Sr", "2g", 0, 0.5, 0.2583], ["Au", "1a", 0, 0, 0], ["Au", "2g", 0, 0.5, 0.6224], ["Ga", "1c", 0.5, 0.5, 0.5], ["Ga", "1d", 0, 0, 0.5], ["Ga", "2g", 0, 0.5, 0.8528], ["Sb", "1b", 0.5, 0.5, 0]], "relaxed_in": "r²SCAN", "starting_structure": "a calculated one from the Alexandria database"}, "ground_state": {"method": "r²SCAN", "program": "dft", "energy_above_hull_meV_per_atom": 68, "magnetic_order": "none"}, "notes_on_the_results": {"notes": ["At Au2, a coarser mesh of k-points changes the gradient by 17%.", "By Löwdin's projections in the DFT code, Au1's d orbitals hold 9.64 electrons, and dxy + dx²−y² − (dxz + dyz)/2 − dz² is +0.01, with z along the axis of Vzz; Au2's d orbitals hold 9.55 electrons, and dxy + dx²−y² − (dxz + dyz)/2 − dz² is −0.01, with z along the axis of Vzz. These counts move charge from anions to cations, so they compare only between sites with like neighbours, and to about 0.03 electron. A positive imbalance makes Vzz more positive, but uneven p orbitals, which aren't counted, often outweigh it.", "The gradient at Au1 and Au2 is less sure than the known error says. Those of linear gold(I) were 11 to 38% too small, and those of square-planar gold(III) up to 1.9 mm/s off, most of all where the measured one is near zero.", "At Sr, Ga1, Ga2, Ga3 and Sb, a coarser mesh of k-points may change the gradient by up to a quarter, or by 0.04 × 10²¹ V/m² where it is small.", "Where the asymmetry is near 1, Vzz's sign and axis say little."]}, "run_times": {"this_property": ["r²SCAN single point with electric field gradients (10 atoms, 1,690 k-points): 3.1 min on 4 vCPUs (Intel Xeon).", "r²SCAN single point with electric field gradients on a coarser k-mesh as a check (10 atoms, 784 k-points): 36 s on 4 vCPUs (Intel Xeon).", "r²SCAN single point (10 atoms, 384 k-points): 52 s on 4 vCPUs (Intel Xeon).", "Together these used 18 vCPU-minutes."]}}